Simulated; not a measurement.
{"molecule": "AgMe", "what": "How methylsilver ionises, takes up an electron and breaks into ions, in the gas", "formula": "CH3Ag", "ligands": {"Me": "methyl"}, "about": "Each species is calculated as one molecule in vacuum, in its lowest form found. Molecules are chosen to fill series, and some have never been made.", "series": ["The ions of MMe, in the gas", "The ions of AgX, in the gas", "Ions by the loss of Me from MMe, in the gas", "Ions by the loss of X from AgX, in the gas"], "method": {"program": "PySCF 2.15.1, with density fitting. Our own code converges most of its orbitals, by direct minimisation, moves the atoms, and does some of its sums in a faster order.", "structures": "Relaxed in ωB97X-D3(BJ) and def2-TZVP (def2-SVP on C and H past 12 atoms), with core potentials beyond Kr, and with diffuse s and p functions for an anion. Differences of its forces gave the harmonic vibrations. Hirshfeld's charges and spins rest on spherical, spin-restricted Hartree–Fock atoms in their ground configurations, with fractional fillings.", "search": "A neutral's shapes, conformers and spins were searched with the learned potential OrbMol-v2, and then with DFT. Each ion was relaxed in its likely spins, first in def2-SVP, from the neutral's structure, from forms that the potential proposed and, with up to 8 atoms, from stretched and bent ones. It's the lowest form that any start reached, even if its bonds changed. Other isomers weren't searched for, and may lie lower.", "energies": "Differences of single points on those structures, with all electrons and scalar relativity (X2C), in x2c-TZVPPall with diffuse s, p and d functions (on H, x2c-TZVPall with a diffuse s). Each electronic state is the lowest found in ωB97X-D3(BJ), and the other methods start from it. Open shells are unrestricted, and so is a singlet where that was found to lower it. The main method is ωB97M-V, whose VV10 term is added after convergence, and B2GP-PLYP is a double hybrid. Each species has the spin that is lowest in ωB97M-V, unless all three other functionals put another lower. PBE0, and r²SCAN more so, tend to spread a hole or an extra electron too widely, which makes such ions too stable. An anion counts only if it holds its electron, in ωB97M-V and at its own structure, since the energy of one that doesn't depends on the basis.", "CCSD(T)": "On BHandHLYP's determinant of the same state, in x2c-QZVPPall with diffuse s to f functions (on H, x2c-TZVPPall with diffuse s and p). The empty orbitals are cut to the natural ones with fillings over about 10⁻⁴, and MP2 adds the rest. The valence is correlated, with the outer core of groups 1 to 12 and the filled d shell of groups 13 and 14. It isn't extrapolated to a complete basis.", "shared_terms": "Every method's value includes the same spin–orbit shift, from two-component X2C with Boettger's screening, in a split-valence basis, with 30% exact and 70% non-collinear Slater exchange, whose spin part is scaled where a transition metal's spin would otherwise change. In tests that scaling itself lowered a state by up to 0.14 eV (2% of an ionisation energy), and which states had it isn't recorded. The shift can also miss much of a degenerate level's lowering, which matters most in small radicals of heavy metals. Adiabatic values and thresholds are for 0 K, with the same unscaled zero-point energies. Vertical ones have none. An affinity is positive where the anion lies below the neutral.", "neutrals_whose_search_was_refined_in_PBE0-D3(BJ)_in_dft": ["AgMe", "CH3"]}, "checks_against_measurements": ["On 24 measured vertical ionisation energies of transition metals' compounds (d⁰ and d¹⁰ halides and oxides, metallocenes and two carbonyls), ωB97M-V is off by a mean of 0.22 eV (2.3%), which passes the limit of 5% that was set beforehand, as do its trends. It had no case like this one, so this counts as unchecked.", "On 23 measured adiabatic ionisation energies of transition metals' compounds (small oxides, carbonyls, Cp compounds and three monofluorides), ωB97M-V is off by a mean of 0.22 eV (2.9%), which passes the limit of 5% that was set beforehand, as do its trends. It had no case like this one, so this counts as unchecked.", "On 36 measured adiabatic electron affinities of transition metals' compounds (mostly oxides and carbonyls, with only two halides), ωB97M-V is off by a mean of 0.20 eV (9.8%), which passes the limit of 12% that was set beforehand, as do its trends. It had no case like this one, so this counts as unchecked.", "On 14 measured vertical detachment energies (two thirds of them of metal halides' closed-shell anions), ωB97M-V is off by a mean of 0.13 eV (2.7%), but that is too few to judge. It gave no value for 1 more. Its mean signed error is -2.0%, and its largest is 0.22 eV. Its differences between related molecules are 17% off, and 5 of the 5 that are clearly not zero have the right sign. The other methods' mean errors are PBE0-D3(BJ) 11.1% on 14, r²SCAN-D4 15.0% on 14, B2GP-PLYP-D3(BJ) 5.4% on 14, CCSD(T) 1.2% on 14.", "On 16 measured thresholds of dissociative ionisation (of halomethanes, three hydrides and three carbonyls), ωB97M-V is off by a mean of 0.25 eV (2.1%), which passes the limit of 3% that was set beforehand, as do its trends. It had no case like this one, so this counts as unchecked.", "Vertical affinities and the other thresholds have no check of their own."], "check_of_the_search": "120 of these molecules, of up to 25 atoms, were drawn at random and calculated again from other starts, with twice the search. Of 63 main-group ones, 59 kept their ionisation energies and adiabatic affinity within 0.05 eV (about 0.5% of an ionisation energy), and in 1 a value changed by over 0.2 eV or only one search found the ion. Of 57 with a transition metal, 54 kept their ionisation energies and adiabatic affinity within 0.05 eV (about 0.5% of an ionisation energy), and in none a value changed by over 0.2 eV or only one search found the ion.", "check_in_a_second_code": "Psi4 1.11 repeated ωB97M-V's single points for 56 small molecules drawn at random, from its own first guess and with no search for the electronic state. Of 99 adiabatic ionisation energies and affinities, 88 agree within 0.02 eV (about 0.2% of an ionisation energy, or 1% of an affinity), and 9 differ by over 0.1 eV. In 8 of those Psi4's total energies are the higher, as they would be if it stopped in a higher state. The median difference is 0.3 meV. ", "ionisation": {"vertical_ionisation_energy": {"eV": {"ωB97M-V": 8.4, "PBE0-D3(BJ)": 8.47, "r²SCAN-D4": 8.5, "B2GP-PLYP-D3(BJ)": 8.56, "CCSD(T)": 8.61}, "agreement": "They agree on its sign, and span 0.21 eV (2% of ωB97M-V's).", "of_which_eV": {"spin–orbit": 0.0}}, "adiabatic_ionisation_energy": {"eV": {"ωB97M-V": 8.11, "PBE0-D3(BJ)": 8.21, "r²SCAN-D4": 8.26, "B2GP-PLYP-D3(BJ)": 8.27, "CCSD(T)": 8.33}, "agreement": "They agree on its sign, and span 0.22 eV (3% of ωB97M-V's).", "of_which_eV": {"zero-point": -0.05, "spin–orbit": 0.0}}, "the_ion's_relaxation_from_the_neutral's_structure_in_ωB97M-V_eV": -0.25, "the_orbital_that_is_emptied_in_ωB97M-V": {"percent_on": {"C 2p": 58, "Ag 5s": 26, "Ag 4d": 9}, "rms_radius_Å": 1.6, "without_that_electron_it_is_a": "doublet"}}, "attachment": {"vertical_electron_affinity": {"eV": {"ωB97M-V": 0.35, "PBE0-D3(BJ)": 0.46, "r²SCAN-D4": 0.52, "B2GP-PLYP-D3(BJ)": 0.39, "CCSD(T)": 0.44}, "agreement": "They agree on its sign, and span 0.17 eV (49% of ωB97M-V's).", "of_which_eV": {"spin–orbit": 0.0}}, "adiabatic_electron_affinity": {"eV": {"ωB97M-V": 0.44, "PBE0-D3(BJ)": 0.53, "r²SCAN-D4": 0.58, "B2GP-PLYP-D3(BJ)": 0.45, "CCSD(T)": 0.51}, "agreement": "They agree on its sign, and span 0.14 eV (32% of ωB97M-V's).", "of_which_eV": {"zero-point": 0.04, "spin–orbit": 0.0}}, "anion's_vertical_detachment_energy": {"eV": {"ωB97M-V": 0.43, "PBE0-D3(BJ)": 0.54, "r²SCAN-D4": 0.6, "B2GP-PLYP-D3(BJ)": 0.47, "CCSD(T)": 0.52}, "agreement": "They agree on its sign, and span 0.17 eV (40% of ωB97M-V's).", "of_which_eV": {"spin–orbit": 0.0}}, "the_ion's_relaxation_from_the_neutral's_structure_in_ωB97M-V_eV": -0.04, "the_extra_electron's_orbital_in_the_relaxed_anion_in_ωB97M-V": {"percent_on": {"Ag 5s": 61, "C 2p": 13, "beyond the free atoms' filled and partly filled shells": 21}, "rms_radius_Å": 2.9, "without_that_electron_it_is_a": "singlet"}}, "breaking": {"a_threshold_is": "The least energy that an electron has to bring, for two parts at rest in their lowest forms. An ion can appear later than that, since no barrier or rate of breaking is calculated, and attachment happens only at the molecule's resonances, which aren't calculated either. A negative threshold means that the step gives out energy. To break a bond into neutrals or an ion pair, an electron usually has to excite the molecule first, which can take several eV more than the energy given. Only the breaks that are listed were calculated, and another, such as one within a ligand or the loss of H2 or HX, may need less.", "breaks": [{"parts": [{"species": "Ag", "name": "silver atom", "spins": {"Ag": "doublet", "Ag⁺": "singlet", "Ag⁻": "singlet"}, "in_ωB97M-V_eV": {"adiabatic ionisation energy": 7.26, "adiabatic electron affinity": 1.09}}, {"species": "CH3", "name": "methyl radical", "spins": {"CH3": "doublet", "CH3⁺": "singlet", "CH3⁻": "singlet"}, "in_ωB97M-V_eV": {"adiabatic ionisation energy": 9.74, "adiabatic electron affinity": 0.05}}], "thresholds": [{"bond dissociation energy at 0 K": "AgMe → Ag + CH3", "eV": {"ωB97M-V": 1.87, "PBE0-D3(BJ)": 1.73, "r²SCAN-D4": 1.73, "B2GP-PLYP-D3(BJ)": 1.78, "CCSD(T)": 1.85}, "agreement": "They agree on its sign, and span 0.14 eV (7% of ωB97M-V's).", "of_which_eV": {"zero-point": -0.14, "spin–orbit": 0.0}}, {"dissociative ionisation": "e⁻ + AgMe → Ag⁺ + CH3 + 2 e⁻", "eV": {"ωB97M-V": 9.13, "PBE0-D3(BJ)": 9.36, "r²SCAN-D4": 9.53, "B2GP-PLYP-D3(BJ)": 9.34, "CCSD(T)": 9.41}, "agreement": "They agree on its sign, and span 0.40 eV (4% of ωB97M-V's).", "of_which_eV": {"zero-point": -0.14, "spin–orbit": 0.01}, "dissociation_energy_of_AgMe⁺_into_these_in_ωB97M-V_eV": 1.02}, {"dissociative ionisation": "e⁻ + AgMe → Ag + CH3⁺ + 2 e⁻", "eV": {"ωB97M-V": 11.6, "PBE0-D3(BJ)": 11.72, "r²SCAN-D4": 11.89, "B2GP-PLYP-D3(BJ)": 11.56, "CCSD(T)": 11.66}, "agreement": "They agree on its sign, and span 0.33 eV (3% of ωB97M-V's).", "of_which_eV": {"zero-point": -0.1, "spin–orbit": 0.0}, "dissociation_energy_of_AgMe⁺_into_these_in_ωB97M-V_eV": 3.49}, {"dissociative attachment": "e⁻ + AgMe → Ag⁻ + CH3", "eV": {"ωB97M-V": 0.78, "PBE0-D3(BJ)": 0.61, "r²SCAN-D4": 0.52, "B2GP-PLYP-D3(BJ)": 0.63, "CCSD(T)": 0.57}, "agreement": "They agree on its sign, and span 0.26 eV (33% of ωB97M-V's).", "of_which_eV": {"zero-point": -0.14, "spin–orbit": 0.0}, "dissociation_energy_of_AgMe⁻_into_these_in_ωB97M-V_eV": 1.22}, {"dissociative attachment": "e⁻ + AgMe → Ag + CH3⁻", "eV": {"ωB97M-V": 1.81, "PBE0-D3(BJ)": 1.8, "r²SCAN-D4": 1.86, "B2GP-PLYP-D3(BJ)": 1.83, "CCSD(T)": 1.8}, "agreement": "They agree on its sign, and span 0.06 eV (3% of ωB97M-V's).", "of_which_eV": {"zero-point": -0.17, "spin–orbit": 0.0}, "dissociation_energy_of_AgMe⁻_into_these_in_ωB97M-V_eV": 2.25}, {"ion pair": "e⁻ + AgMe → Ag⁺ + CH3⁻ + e⁻", "eV": {"ωB97M-V": 9.08, "PBE0-D3(BJ)": 9.43, "r²SCAN-D4": 9.66, "B2GP-PLYP-D3(BJ)": 9.39, "CCSD(T)": 9.36}, "agreement": "They agree on its sign, and span 0.58 eV (6% of ωB97M-V's).", "of_which_eV": {"zero-point": -0.17, "spin–orbit": 0.01}}]}], "notes": ["In ωB97M-V the lowest dissociative ionisation here is e⁻ + AgMe → Ag⁺ + CH3 + 2 e⁻, at 9.13 eV. It's the lowest in the other methods too.", "In ωB97M-V the lowest dissociative attachment here is e⁻ + AgMe → Ag⁻ + CH3, at 0.78 eV. It's the lowest in the other methods too."]}, "structures": [{"species": "AgMe", "spin": "singlet", "in_ωB97X-D3(BJ)": {"parts": [{"part": "Ag", "count": 1, "Hirshfeld_charge_e": 0.25}, {"part": "Me", "count": 1, "distances_Å": {"Ag–C": 2.091}, "Hirshfeld_charge_e": -0.24}], "zero_point_energy_eV": 0.951, "harmonic_wavenumbers_cm⁻¹": "484 683 683 1141 1462 1462 3076 3173 3173", "atoms_Å": "Ag 0.000 0.000 0.000; C -0.598 1.220 -1.589; H -1.574 1.647 -1.358; H -0.659 0.617 -2.495; H 0.136 2.016 -1.719"}}, {"species": "AgMe⁺", "spin": "doublet", "⟨S²⟩_in_ωB97M-V": 0.76, "starts_relaxed": {"by the learned potential": 14, "by DFT": 3}, "in_ωB97X-D3(BJ)": {"parts": [{"part": "Ag", "count": 1, "Hirshfeld_charge_e": 0.78, "Hirshfeld_spin": 0.32}, {"part": "Me", "count": 1, "distances_Å": {"Ag–C": 2.277}, "Hirshfeld_charge_e": 0.22, "Hirshfeld_spin": 0.68}], "zero_point_energy_eV": 0.906, "harmonic_wavenumbers_cm⁻¹": "271 449 449 1040 1410 1410 3082 3248 3249", "atoms_Å": "Ag 0.000 0.000 0.000; C -0.112 -0.748 2.148; H 0.914 -1.092 2.253; H -0.385 0.187 2.632; H -0.888 -1.498 2.018"}}, {"species": "AgMe⁻", "spin": "doublet", "⟨S²⟩_in_ωB97M-V": 0.75, "starts_relaxed": {"by the learned potential": 10, "by DFT": 3}, "in_ωB97X-D3(BJ)": {"parts": [{"part": "Ag", "count": 1, "Hirshfeld_charge_e": -0.53, "Hirshfeld_spin": 0.86}, {"part": "Me", "count": 1, "distances_Å": {"Ag–C": 2.169}, "Hirshfeld_charge_e": -0.47, "Hirshfeld_spin": 0.14}], "zero_point_energy_eV": 0.908, "harmonic_wavenumbers_cm⁻¹": "404 542 543 1072 1454 1454 3006 3086 3086", "atoms_Å": "Ag 0.000 0.000 0.000; C -1.982 0.838 0.277; H -2.660 0.488 -0.511; H -1.944 1.933 0.241; H -2.394 0.536 1.248"}}], "run_times": ["ωB97X-D3(BJ) relaxations of a neutral species, with its vibrations, and its single points in four functionals and with spin–orbit coupling, and its ions at that structure, its Hartree–Fock orbitals and its dipole in small fields, in PySCF, 3 runs (1 to 5 atoms): 35 to 119 s each on 4 vCPUs (AMD EPYC).", "CCSD(T) in a quadruple-zeta basis, in PySCF, 3 runs (5 atoms): 85 to 293 s each on 8 vCPUs (AMD EPYC).", "search over the ions' shapes, conformers and spins, with the learned potential OrbMol-v2, 2 runs (4 to 5 atoms): 20 to 24 s each on 4 vCPUs (AMD EPYC).", "ωB97X-D3(BJ) relaxations of a cation, with its vibrations, and its single points in four functionals and with spin–orbit coupling, in PySCF, 3 runs (1 to 5 atoms): 17 to 125 s each on 4 vCPUs (AMD EPYC).", "ωB97X-D3(BJ) relaxations of an anion, with its vibrations, and its single points in four functionals and with spin–orbit coupling, in PySCF, 3 runs (1 to 5 atoms): 29 to 197 s each on 4 vCPUs (AMD EPYC).", "CCSD(T) in a quadruple-zeta basis, in PySCF, 6 runs (1 to 4 atoms): 9 to 39 s each on 4 vCPUs (AMD EPYC)."]}